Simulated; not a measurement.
{"formula": "C8H16N6NiO4", "space_group": "P2_1/c", "property": "orbital make-up of the electronic states", "method": {"name": "r²SCAN+rVV10, with Löwdin's projections of the states", "program": "our DFT code", "known_error": "In our tests on 61 crystals, our DFT code and VASP agreed within 0.05 eV on a centre and 1 point on a share nine times in ten, but another choice of orbitals often changes a share by 10 to 60% of itself, and typically moves a centre by 0.1 eV, or by 0.3 for an early metal's d and 0.7 for a metal's p."}, "notes": ["Our DFT code projects the states on free atoms' orbitals, made orthogonal by Löwdin's method, and our own script averages over energy, so counts and shares are approximate.", "A shell's centre is the mean energy of the middle 80% of its filled states, over all its element's atoms, and its marks are the means around their 10% and 90% points. Its count includes its share of the bonds, so a formally empty shell has one too.", "What a shell has below the lowest energy that is counted, as in the 2s bands of N, O and F, is left out, so its count can be short.", "Energies are from the valence-band top, and states are counted down to −12 eV. A shell may have gaps between its marks, so its centre is a mean and needn't be a level. Weight in a distant band can pull a mark far out, and the centre too.", "The shares of the highest filled and the lowest empty state are means over any states that are degenerate with them. Those within 0.3 eV can differ, since a flatter band nearby can outweigh that state.", "The rest of the states lies in shells that aren't named, such as most elements' outer s, or in no orbital, as between the atoms. Most metals' empty p shells aren't projected on, so their neighbours' counts and shares take in part of that weight.", "The remaining notes are on the crystal's structure and ground state.", "In a crystal of molecules, the gap in r²SCAN+rVV10 was typically 35 to 45% narrower than by G₀W₀ in our tests."], "structure": {"cell": {"a": 9.629, "b": 5.939, "c": 13.593, "beta": 130.28}, "sites": [["Ni", "2a", 0, 0, 0], ["C", "4e", 0.1495, 0.1369, 0.6775], ["C", "4e", 0.2382, 0.1429, 0.5573], ["C", "4e", 0.2709, 0.6705, 0.3236], ["C", "4e", 0.4663, 0.6247, 0.1223], ["O", "4e", 0.1588, 0.0285, 0.7696], ["O", "4e", 0.3441, 0.0506, 0.5353], ["N", "4e", 0.0533, 0.1776, 0.1325], ["N", "4e", 0.144, 0.1804, 0.987], ["N", "4e", 0.242, 0.0454, 0.6467], ["H", "4e", 0.0072, 0.1347, 0.1792], ["H", "4e", 0.1624, 0.1437, 0.9231], ["H", "4e", 0.2284, 0.7115, 0.7473], ["H", "4e", 0.2498, 0.7429, 0.3864], ["H", "4e", 0.4137, 0.6265, 0.3785], ["H", "4e", 0.3904, 0.7277, 0.6124], ["H", "4e", 0.4524, 0.1633, 0.4053], ["H", "4e", 0.4469, 0.0649, 0.2784]], "relaxed_in": "r²SCAN+rVV10", "starting_structure": "a measured one from the Crystallography Open Database"}, "values": {"filled_shells": {"Ni 3d": {"electrons_per_atom": 8.5, "centre_eV": -1.33, "lower_mark_eV": -4.7, "upper_mark_eV": -0.1}, "C 2p": {"electrons_per_atom": 2.3, "centre_eV": -6.88, "lower_mark_eV": -9.6, "upper_mark_eV": -4.2}, "O 2p": {"electrons_per_atom": 4.1, "centre_eV": -5.78, "lower_mark_eV": -9.4, "upper_mark_eV": -2.8}, "N 2p": {"electrons_per_atom": 3.8, "centre_eV": -5.01, "lower_mark_eV": -9.5, "upper_mark_eV": -2.1}, "H 1s": {"electrons_per_atom": 0.6, "centre_eV": -6.66, "lower_mark_eV": -9.7, "upper_mark_eV": -3.7}}, "shares_within_0.3_eV_of_the_valence_band_top_percent": {"Ni 3d": 66, "N 2p": 30, "C 2p": 1, "O 2p": 1, "the rest": 1}, "shares_within_0.3_eV_of_the_conduction_band_bottom_percent": {"Ni 3d": 56, "N 2p": 23, "C 2p": 4, "H 1s": 1, "O 2p": 1, "the rest": 16}, "shares_of_the_highest_filled_state_percent": {"Ni 3d": 63, "N 2p": 33, "O 2p": 2, "C 2p": 1, "the rest": 1}, "shares_of_the_lowest_empty_state_percent": {"Ni 3d": 55, "N 2p": 22, "C 2p": 5, "H 1s": 1, "O 2p": 1, "the rest": 16}}, "ground_state": {"method": "r²SCAN+rVV10", "program": "our DFT code", "energy_above_hull_meV_per_atom": 186, "magnetic_order": "none"}, "notes_on_the_results": {"notes": ["The remaining notes are on the crystal's structure and ground state.", "Its volume ends 5% smaller than in the measured structure from which it began. The calculation leaves out thermal and zero-point expansion."]}, "run_times": {"this_property": ["Our DFT code, r²SCAN+rVV10 single point with density of states (70 atoms, 45 k-points, 360-point k-mesh for the density of states): 96 s on 16 vCPUs (AMD EPYC)."]}}